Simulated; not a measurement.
{"formula": "CrSbTe4", "space_group": "C2/m", "property": "Bader charges", "method": {"name": "r²SCAN+rVV10, with Bader's analysis of the density", "program": "our DFT code", "known_error": "In our tests on over 100 crystals, our DFT code's and VASP's mean charges of an element differed by 0.01 e in the median, and by about 0.3 e at most, in perchlorates, where our DFT code's match a calculation with all the electrons."}, "notes": ["Sites are numbered by element in the order of the structure's list, and are given only where an element's atoms differ by 0.05 e or more.", "A Bader charge is not an oxidation state: in a salt it's usually smaller, and in an alloy it also counts how the atoms share the space.", "Our own script averages the atoms' charges, and gives any maximum of the density on a bond between two like atoms of a non-metal or metalloid to those atoms.", "Electrons between the atoms, as in an electride, count as an atom's unless the density has a maximum there.", "The values leave out spin–orbit coupling.", "The remaining notes are on the crystal's structure and ground state.", "r²SCAN+rVV10 can give a metal moments that are too large, or that the real one lacks, and can choose the wrong order."], "values": {"mean_charges_e": {"Cr": 0.97, "Sb": 0.55, "Te": -0.38}, "charges_of_unlike_sites_e": {"Te1": -0.32, "Te2": -0.44}, "mean_basin_volumes_Å3": {"Cr": 12.4, "Sb": 24.2, "Te": 34.1}}, "structure": {"cell": {"a": 13.633, "b": 4.036, "c": 7.264, "beta": 119.93}, "sites": [["Cr", "2a", 0, 0, 0], ["Sb", "2d", 0, 0.5, 0.5], ["Te", "4i", 0.1409, 0, 0.8303], ["Te", "4i", 0.3727, 0, 0.7314]], "relaxed_in": "r²SCAN+rVV10", "starting_structure": "a calculated one from the Alexandria database"}, "ground_state": {"method": "r²SCAN+rVV10", "program": "our DFT code", "energy_above_hull_meV_per_atom": 41, "magnetic_order": "antiferromagnetic"}, "run_times": {"this_property": ["Our DFT code, r²SCAN+rVV10 single point with Bader charges (12 atoms, 240 k-points, spin-polarised): 51 s on 16 vCPUs (AMD EPYC)."]}}